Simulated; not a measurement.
{"formula": "RbTbS2", "space_group": "R-3m", "property": "lattice thermal conductivity", "of": {"temperature_K": 600}, "method": {"name": "the phonons' Boltzmann equation with three-phonon, four-phonon and isotope scattering, and wave-like tunnelling between branches, on forces from r²SCAN+rVV10", "program": "Our DFT code, phono3py 4.13 and FourPhonon 1.3, with our own scripts for the force constants", "known_error": "In our test of r²SCAN near 300 K on 44 crystals that are bonded in three dimensions, it lay typically 13% above single crystals' measured values and 50% above polycrystals', and one in ten was off by a factor of 2."}, "notes": ["The conductivity is a mean over directions, for the perfect lattice as it is at 0 K, whether or not that survives to this temperature.", "The force constants were fitted to the forces in 108 randomly displaced supercells, with Born charges found by perturbation theory in our DFT code with r²SCAN.", "The strongest bonds set the cubic forces' share, which says little of a loosely held atom.", "The carriers' medians are weighted by the heat that each mode carries, and that of the free path needn't be the product of the other two. These medians follow whichever modes still carry the heat, so more scattering can raise them.", "Branches are counted from the lowest at each wavevector.", "The phonons' mesh has 3,969 wavevectors, and a listed mode's share of the heat is that of all its equivalent wavevectors together. The modes nearest Γ also stand for the longer waves that the mesh misses, so their shares, and those of the lowest frequencies, depend on the mesh. The four-phonon rates are sampled at random, so the lifetime and share of a mode that is scattered mostly that way can be far off.", "Tunnelling between branches is in the conductivity, and is left out of the shares of the heat and of the medians.", "The 4f levels of Tb, which scatter phonons and hold heat in a real crystal, are left out.", "Wavevectors q are in the reciprocal axes of the conventional cell.", "Our tests of these vibrations against measurement had no crystal with a partly filled 4f shell in the core.", "The remaining notes are on the crystal's structure and ground state.", "Tb is calculated as trivalent, with its 4f electrons held in the core, so their moment and levels are left out. Its PAW file is pslibrary's, regenerated with an added f projector that was set by agreement with VASP.", "The gap in r²SCAN+rVV10 is usually too narrow, but the 4f levels that are left out, above all Pr's and Tb's, can really lie inside a wide gap, and make the real one narrower still."], "structure": {"cell": {"a": 4.058, "c": 22.838}, "sites": [["Rb", "3a", 0, 0, 0], ["Tb", "3b", 0, 0, 0.5], ["S", "6c", 0, 0, 0.2315]], "relaxed_in": "r²SCAN+rVV10", "starting_structure": "a measured one from the Crystallography Open Database"}, "values": {"conductivity_W_per_m_K": 2.1, "conductivity_by_axis_W_per_m_K": {"a": 2.4, "b": 2.4, "c": 1.4}, "isotopically_pure_conductivity_W_per_m_K": 2.1, "conductivity_in_100_nm_grains_W_per_m_K": 1.7, "conductivity_by_axis_within_one_100_nm_grain_W_per_m_K": {"a": 2.0, "b": 2.0, "c": 1.1}, "frequency_below_which_heat_is_carried_in_100_nm_grains_cm-1": {"50%": 60, "90%": 114}, "percent_of_heat_by_the_lowest_three_branches_in_100_nm_grains": 72, "lattice_thermal_diffusivity_mm2_per_s": 1.4, "isochoric_heat_capacity_MJ_per_m3_K": 1.5, "heat_carriers": {"median_free_path_nm": 12, "median_speed_km_per_s": 2.1, "median_lifetime_ps": 5.8, "percent_of_heat_capacity_that_carries_half_the_heat": 3.0}, "frequency_below_which_heat_is_carried_cm-1": {"50%": 55, "90%": 106}, "percent_of_heat_by_frequency_cm-1": {"0 to 20": 9, "20 to 40": 21, "40 to 60": 27, "60 to 80": 19, "80 to 100": 11, "100 to 120": 6, "120 to 140": 2, "140 to 160": 0, "160 to 180": 0, "180 to 200": 1, "over 200": 5}, "percent_of_heat_by_branch": {"1": 30, "2": 24, "3": 23, "4": 4, "5": 12, "6": 3, "7 to 12": 5}, "modes_that_carry_the_most_heat": [{"branch": 3, "at": "q = (1/21, 0, 0)", "equivalent_wavevectors": 6, "frequency_cm-1": 20, "speed_km_per_s": 4.6, "lifetime_ps": 25, "percent_of_heat": 2.7}, {"branch": 1, "at": "q = (0, 1/21, 1/3)", "equivalent_wavevectors": 6, "frequency_cm-1": 17, "speed_km_per_s": 2.6, "lifetime_ps": 63, "percent_of_heat": 2.1}, {"branch": 2, "at": "q = (1/21, 0, 1/3)", "equivalent_wavevectors": 6, "frequency_cm-1": 17, "speed_km_per_s": 2.6, "lifetime_ps": 57, "percent_of_heat": 1.9}, {"branch": 3, "at": "q = (0, 0, 1/3)", "equivalent_wavevectors": 2, "frequency_cm-1": 21, "speed_km_per_s": 4.2, "lifetime_ps": 46, "percent_of_heat": 1.7}, {"branch": 2, "at": "q = (1/21, 0, 0)", "equivalent_wavevectors": 6, "frequency_cm-1": 12, "speed_km_per_s": 2.8, "lifetime_ps": 36, "percent_of_heat": 1.5}, {"branch": 3, "at": "q = (0, 1/21, 1/3)", "equivalent_wavevectors": 6, "frequency_cm-1": 27, "speed_km_per_s": 4.0, "lifetime_ps": 16, "percent_of_heat": 1.2}, {"branch": 3, "at": "q = (1/21, 1/21, 0)", "equivalent_wavevectors": 6, "frequency_cm-1": 35, "speed_km_per_s": 4.3, "lifetime_ps": 16, "percent_of_heat": 1.2}, {"branch": 3, "at": "q = (0, 2/21, 1/3)", "equivalent_wavevectors": 6, "frequency_cm-1": 41, "speed_km_per_s": 3.9, "lifetime_ps": 18, "percent_of_heat": 1.0}], "heat_capacity_weighted_anharmonic_linewidth_percent_of_frequency": 3.8, "cubic_forces_at_classical_thermal_displacements_percent_of_harmonic": 29, "four_phonon_percent_of_heat_carrying_phonons_scattering": 18, "tunnelling_percent_of_conductivity": 5}, "ground_state": {"method": "r²SCAN+rVV10", "program": "our DFT code", "energy_above_hull_meV_per_atom": 0, "magnetic_order_without_4f_moments": "none"}, "notes_on_the_results": {"notes": ["The conductivity would be 28% higher without four-phonon scattering, and 4% lower in the relaxation-time approximation.", "Our own correction for the longest sound waves, which phono3py's mesh samples poorly, gives 6% of the conductivity.", "The grains' walls are taken to scatter every phonon. The conductivity in grains includes 0.11 W/(m K) of tunnelling, which was calculated again with the walls' scattering added to the modes' widths. The values by axis within one grain include tunnelling.", "Tunnelling isn't calculated again for the mean values without four-phonon scattering and with one isotope of each element, but is held at 0.11 W/(m K).", "By the fitted force constants, the lowest optical mode at Γ is 75 cm⁻¹, moving the atoms mostly perpendicular to c, with 70% of its kinetic energy on Rb and 29% on Tb; and the lowest mode of the waves that double the cell, at q = (0, 0, 3/2), is 41 cm⁻¹, moving the atoms mostly perpendicular to c, with 79% of its kinetic energy on Tb and 21% on S. A mode can be low because its atoms are heavy, so these shares needn't show which atom is held most loosely.", "A separate calculation of its harmonic spectrum, by frozen waves, found no imaginary mode at its own wavevectors."]}, "run_times": {"this_property": ["Drawing of randomly displaced supercells: 1 s on 4 vCPUs (AMD EPYC).", "Our DFT code, r²SCAN+rVV10 single point, 52 runs: from 6 s (32 atoms, 2×2×2 k-mesh) to 22 s (32 atoms, 24 k-points) on 16 vCPUs, summing to 9.2 min.", "Our DFT code, r²SCAN+rVV10 single point, 60 runs: from 10 s (16 atoms, 2×2×2 k-mesh) to 29 s (28 atoms, 8 k-points) on 4 vCPUs (AMD EPYC), summing to 17 min.", "Our DFT code, r²SCAN DFPT permittivity and Born charges with their ground state (4 atoms, 100 k-points, 240-point k-mesh for the field's response in a reduced basis, 1,400-point k-mesh for the sum of the electric susceptibility): 2.3 min on 4 vCPUs (AMD EPYC).", "phono3py and FourPhonon, phonon Boltzmann transport with three-phonon scattering and randomly sampled four-phonon processes, after a fit of force constants to given forces (4 atoms, 3,969 three-phonon q-points): 4.8 min on 16 vCPUs (AMD EPYC).", "Together these used 5.0 vCPU-hours."]}}